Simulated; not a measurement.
{"formula": "Na2AgPdO4", "space_group": "P2/m", "property": "refractive index and optical absorption", "method": {"name": "r²SCAN by independent particles, moved to HSE06's gap, without excitons, local fields, phonons or spin–orbit coupling", "program": "dft", "known_error": "We have no test on magnets, and in our tests on 54 other crystals with direct gaps over 1.2 eV, it missed the refractive index measured below the gap by 3% on average."}, "notes": ["The onsets share the error of HSE06's gap. We have no test on such magnets, and in our tests on 44 magnetic insulators of 3d metals HSE06 missed the measured gap by 0.7 eV on average.", "The remaining notes are on the crystal's structure and ground state.", "A non-collinear magnetic order, of which none was calculated, may be lower.", "r²SCAN can choose the wrong magnetic order, or give one to a crystal that really has none."], "caution": "Some of these results are doubtful; see the notes after them.", "values": {"refractive_index_at_long_wavelengths": 2.56, "electronic_permittivity": 6.62, "refractive_index_at_589_nm": 4.11, "refractive_index_at_589_nm_by_polarisation": {"at 21° from a": 2.27, "at 49° from c": 4.03, "along b": 6.0}, "birefringence_at_long_wavelengths": 0.655, "birefringence_at_589_nm": 3.725, "abbe_number": null, "onset_of_direct_absorption_at_1_per_μm_eV": 1.94, "onset_above_band_gap_eV": 0.09, "onset_of_direct_absorption_at_10_per_μm_eV": 2.06, "direct_absorption_at_589_nm_per_μm": 37, "efficiency_of_an_ideal_solar_cell_0.5_μm_thick_by_direct_absorption_percent": 22.2}, "structure": {"cell": {"a": 5.746, "b": 3.079, "c": 6.139, "beta": 117.75}, "sites": [["Na", "1a", 0, 0, 0], ["Na", "1h", 0.5, 0.5, 0.5], ["Ag", "1c", 0, 0, 0.5], ["Pd", "1e", 0.5, 0.5, 0], ["O", "2m", 0.4573, 0, 0.1958], ["O", "2n", 0.1083, 0.5, 0.7732]], "relaxed_in": "r²SCAN", "starting_structure": "a calculated one from the Alexandria database"}, "ground_state": {"method": "r²SCAN", "program": "dft", "energy_above_hull_meV_per_atom": 40, "magnetic_order": "antiferromagnetic"}, "notes_on_the_results": {"notes": ["Every transition is moved up by 1.26 eV, which makes the least direct gap 1.94 eV, as in HSE06. The band gap in HSE06 is 1.85 eV, and without phonons nothing is absorbed between the two.", "The transition across r²SCAN's least direct gap is forbidden or nearly so: its Kane energy 2|p|²/m is under 0.01 eV. The first transition at that point whose mean Kane energy is 1 eV or more lies 2.65 eV higher.", "The polarisations' onsets lie close together: their spread, from where one reaches 1 per μm to where all do, is 0.02 eV.", "Up to 9 eV, the mean ε₂, smoothed by 0.1 eV, has peaks of 8.3 at 2.1 eV, 9.0 at 5.0 eV and 3.6 at 6.9 eV.", "Light of 589 nm lies above the direct gap, so the index there is the real part of a complex one, which we haven't tested and which can change fast with the wavelength. The mean index doesn't rise from 656 nm to 486, where it is 3.23 and 2.41, so it has no Abbe number.", "The mean indices, the absorption, its onsets and the efficiency are from n and k averaged over the three principal polarisations, whose permittivities are the eigenvalues of the complex tensor. The electronic permittivity is the mean of those eigenvalues in the static limit, and so needn't be the mean index squared. At 589 nm the three polarisations have indices of 2.29, 4.03 and 6.00, and coefficients 4πk/λ of 3.0, 35 and 72 per μm. The principal polarisations aren't all linear here, so their indices differ from those of linear ones, which give the birefringence. Where the polarisations differ much, a real film or powder can be far from their mean, depending on its grains' size and orientation.", "Sunlight (AM1.5G) offers 18.4 mA/cm² above the band gap of 1.85 eV, of which a film 500 nm thick on a mirror, with no reflection at its front, absorbs 15.6 by direct transitions. With only the radiative loss of a perfect absorber with that gap, a film's efficiency would be 22.2%. That is as uncertain as the absorption near the edge.", "The shift exceeds the gap that it corrects, so the strength of the absorption near the edge is uncertain. Where that absorption is strong, the index is uncertain too, even at long wavelengths. In a magnet one shift for all transitions is crude, and those within an ion's own shell, which colour many such crystals, are missing. Its magnetic order, with its orbitals, has less symmetry than the given structure, and so adds to any difference between polarisations. Domains, or warmth, would average that part out.", "The remaining notes are on the crystal's structure and ground state.", "In its magnetic order, a distortion shifts atoms by up to 0.03 Å, which is averaged out in the structure that is given.", "Without a U, the gap in r²SCAN of a compound with moments on an open d shell can be several times too narrow."]}, "run_times": {"this_property": ["HSE06 single point with band energies (32 atoms, 18 k-points, bands at 7 k-points, spin-polarised): 57 s on 16 vCPUs (AMD EPYC).", "r²SCAN single point with independent-particle optics (32 atoms, 256 k-points, 128-point k-mesh for the optics, 265 bands, k·p interpolation between the k-points, spin-polarised): 2.7 min on 16 vCPUs (AMD EPYC).", "r²SCAN single point with independent-particle optics (32 atoms, 256 k-points, 1 k-point for the optics, 60 empty bands, spin-polarised): 48 s on 16 vCPUs (AMD EPYC).", "Together these used 71 vCPU-minutes."]}}